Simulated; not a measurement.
{"formula": "CdC4N2H4Cl2", "space_group": "C2/m", "property": "point defect", "of": {"defect": "C vacancy"}, "method": {"name": "HSE06 supercell at one k-point, with the atoms held where r²SCAN+rVV10 left them after a search in PBEsol, and corrected for its size", "program": "VASP 6.6.1, with our DFT code for the band gap and the permittivities, and pydefect 0.10.1 for the correction"}, "notes": ["Charges from +2 to −2 were calculated, in a supercell of 78 atoms whose images lie 9.9 Å apart. There, at one mean-value k-point, away from Γ, VASP relaxed nine defect structures with PBEsol, and then, with r²SCAN+rVV10, the best at each charge that the defect held. A relaxation stops, often at its first step in the second functional, once it is predicted to gain under 4 meV more in the first or 8 meV in the second, and that gain is counted. One that runs out of steps may have up to 50 meV left. The size correction (after Kumagai and Oba) uses a static permittivity of 4.3 to 5.3 by axis.", "Only the nearest neighbours are listed, so longer bonds may be left out.", "The remaining notes are on the crystal's structure and ground state.", "The gap in r²SCAN+rVV10 is typically 20 to 30% too narrow, by our tests."], "caution": "Some of these results are doubtful; see the notes after them.", "structure": {"cell": {"a": 11.722, "b": 7.524, "c": 3.725, "beta": 94.37}, "sites": [["Cd", "2a", 0, 0, 0], ["C", "8j", 0.0912, 0.4078, 0.9104], ["N", "4g", 0, 0.3164, 0], ["H", "8j", 0.1647, 0.3332, 0.8348], ["Cl", "4i", 0.1578, 0, 0.537]], "relaxed_in": "r²SCAN+rVV10", "starting_structure": "a measured one from the Crystallography Open Database"}, "values": {"host_band_gap_eV": 3.85, "stable_charges": [2, 1, 0, -1], "transition_levels": [{"charges": "+2/+1", "above_valence_band_eV": 0.36, "below_conduction_band_eV": 3.48}, {"charges": "+1/0", "above_valence_band_eV": 1.76, "below_conduction_band_eV": 2.09}, {"charges": "0/-1", "above_valence_band_eV": 3.51, "below_conduction_band_eV": 0.34}]}, "ground_state": {"method": "r²SCAN+rVV10", "program": "our DFT code", "energy_above_hull_meV_per_atom": 196, "magnetic_order": "none"}, "notes_on_the_results": {"notes": ["VASP then ran HSE06 on four of the defect's structures and on the perfect cell, with the atoms held. Those are the states that were stable in r²SCAN or might become so, and the hybrid hasn't tested any other charge. The valence-band top is the perfect cell's highest level, moved by r²SCAN's step from its k-point to the true top, and the gap of 3.8 eV is HSE06's by our DFT code.", "As the Fermi level rises through the gap, the defect's charge goes from +2 to +1, then 0, then −1. (+2/+1) lies 0.36 eV above the valence-band top and 3.48 eV below the conduction-band bottom. (+1/0) lies 1.76 eV above the valence-band top and 2.09 eV below the conduction-band bottom. (0/−1) lies 3.51 eV above the valence-band top and 0.34 eV below the conduction-band bottom.", "Counting from the valence-band top, the study from r²SCAN+rVV10's energies, in the same gap, has (+2/+1) at 0.22 eV; (+1/0) at 1.59 eV; (0/−1) at 3.30 eV.", "At a charge of 0, one H atom nearby moves 1.1 Å, into the empty site, and then has 1 N at 1.02 Å, while one other H atom moves 0.6 Å. At a charge of −1, with one unpaired electron and 66% of the atoms' spin on one N and one C, one H atom nearby moves 1.3 Å, into the empty site, and then has 1 C at 1.09 Å. At a charge of +1, with one unpaired electron and 75% of the atoms' spin on two C and one N, one Cl atom nearby moves 1.1 Å towards the site, and then has 1 C at 1.72 Å, and 4 atoms have between them formed 1 H–N bond of 1.02 Å and 1 C–Cl bond of 1.72 Å. At a charge of +2, one H atom nearby moves 1.2 Å, and then has 1 C at 1.10 Å, while 2 other H atoms move 0.6 to 1.1 Å, and 4 atoms have between them formed 1 H–N bond of 1.03 Å and 1 C–Cl bond of 1.69 Å.", "HSE06 often makes so wide a gap too narrow, by a few tenths of an eV or, in the widest, by over 2 eV, so levels may lie further from one edge or both than is given, and one just inside the true gap may be missed."], "on_the_method": {"known_error": "This sort of defect wasn't checked systematically, but donors' levels deeper than 0.1 eV were 0.3 eV from measured ones on average, and anion vacancies' 0.5 eV."}}, "run_times": {"this_property": ["Our DFT code, r²SCAN single point, 2 runs (13 atoms): 7 s (54 k-points) and 14 s (240 k-points) on 4 vCPUs (AMD EPYC).", "Our DFT code, r²SCAN single point with band energies (13 atoms, 54 k-points, bands at 118 k-points): 6 s on 16 vCPUs (AMD EPYC).", "Our DFT code, r²SCAN single point with band energies, 2 runs (13 atoms, 54 k-points): 6 s (bands at 35 k-points) and 6 s (bands at 15 k-points) on 4 vCPUs (AMD EPYC).", "Our DFT code, HSE06 single point with band energies (13 atoms, 54 k-points, bands at 4 k-points): 40 s on 16 vCPUs (Intel Xeon).", "Our DFT code, r²SCAN single point with band energies (13 atoms, 135 k-points, bands at 4 k-points): 11 s on 4 vCPUs (AMD EPYC).", "Our DFT code, r²SCAN DFPT Γ-point phonons, permittivity and Born charges with their ground state (13 atoms, 54 k-points, further k-points of its own for the field's response): 19 s on 16 vCPUs (AMD EPYC).", "pydefect, finite-size charge corrections, 17 runs: 2 to 3 s each on 4 vCPUs, summing to 45 s.", "Its runs, timed or not, include those on the perfect crystal, and the semilocal search for the defect's structures."]}}